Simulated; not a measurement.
{"formula": "MgHfAuIn", "space_group": "P4mm", "property": "Mössbauer parameters", "of": {"nucleus": "197Au"}, "method": {"name": "r²SCAN", "program": "dft", "known_error": "Those of linear gold(I) were 11 to 38% too small, and those of square-planar gold(III) up to 1.9 mm/s off, most of all where the measured one is near zero."}, "notes": ["Spin–orbit coupling is left out, which can move the gradients at and beside Hf, Au and In. In our tests it moved some heavy elements' by next to nothing, and Bi's in Bi₂Se₃ by over half.", "The line was fitted to shifts from −1.47 to +2.45 mm/s, so one outside that range may be further off."], "structure": {"cell": {"a": 3.228, "c": 7.696}, "sites": [["Mg", "1a", 0, 0, 0], ["Hf", "1a", 0, 0, 0.448], ["Au", "1b", 0.5, 0.5, 0.2118], ["In", "1b", 0.5, 0.5, 0.7198]], "relaxed_in": "r²SCAN", "starting_structure": "a calculated one from the Alexandria database"}, "values": {"sites": {"Au": {"isomer_shift_mm_per_s": null, "quadrupole_splitting_mm_per_s": 0.14, "Vzz_1e21_V_per_m2": 1.34, "asymmetry": 0, "Vzz_axis": "along c"}}}, "ground_state": {"method": "r²SCAN", "program": "dft", "energy_above_hull_meV_per_atom": 66, "magnetic_order": "none"}, "notes_on_the_results": {"notes": ["The parameters are for atoms at rest. Velocities are for the γ ray of 77.3 keV. The splitting has the sign of eQVzz, for the ground level's tabulated quadrupole moment Q of +547 mb (Stone, IAEA, INDC(NDS)-0833, 2021).", "At Au the isomer shift comes out as +5.04 mm/s.", "By Löwdin's projections in the DFT code, Au's d orbitals hold 9.65 electrons, and dxy + dx²−y² − (dxz + dyz)/2 − dz² is +0.02, with z along the axis of Vzz. These counts move charge from anions to cations, so they compare only between sites with like neighbours, and to about 0.03 electron. A positive imbalance makes Vzz more positive, but uneven p orbitals, which aren't counted, often outweigh it.", "The isomer shift is against a source in Pt, from the density at the nucleus by a straight line that is fitted to the measured shifts of 12 sites. It misses those by nearly a fifth of their range, so the shift isn't given as a value."]}, "run_times": {"this_property": ["r²SCAN single point with electric field gradients (4 atoms, 12,500 k-points): 3.8 min on 4 vCPUs (Intel Xeon).", "r²SCAN single point with electric field gradients on a coarser k-mesh as a check (4 atoms, 4,732 k-points): 54 s on 4 vCPUs (Intel Xeon).", "r²SCAN single point (4 atoms, 2,700 k-points): 45 s on 4 vCPUs (AMD EPYC).", "Together these used 22 vCPU-minutes."]}}